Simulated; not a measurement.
{"formula": "BaSr2(PO4)2", "space_group": "R-3m", "property": "band gap", "method": {"name": "HSE06, without phonons or spin–orbit coupling, but for the values that name the coupling", "program": "dft"}, "notes": ["Coordinates of k are in the reciprocal axes of the conventional cell."], "structure": {"cell": {"a": 5.448, "c": 20.258}, "sites": [["Ba", "3a", 0, 0, 0], ["Sr", "6c", 0, 0, 0.208], ["P", "6c", 0, 0, 0.4101], ["O", "6c", 0, 0, 0.3341], ["O", "18h", 0.1541, 0.8459, 0.5636]], "relaxed_in": "r²SCAN", "starting_structure": "a calculated one from the Materials Project"}, "values": {"band_gap_eV": 7.37, "gap_type": "indirect", "valence_top_at": "zone-boundary point k = (0, 0, 1.5)", "conduction_bottom_at": "Γ", "least_direct_gap_eV": 7.53, "least_direct_gap_at": "Γ", "band_gap_with_spin_orbit_eV": 7.36}, "ground_state": {"method": "r²SCAN", "program": "dft", "energy_above_hull_meV_per_atom": 13, "band_gap_eV": 6.39, "magnetic_order": "none"}, "notes_on_the_results": {"notes": ["The gap with spin–orbit coupling is HSE06's, less the 0.01 eV that the coupling takes from the gap in r²SCAN on this structure."], "on_the_method": {"known_error": "In our tests on 19 crystals other than halides to which it gave over 6 eV, HSE06 missed the measured gap, mostly an edge of absorption, by 0.65 eV on average, and was usually too narrow."}}, "run_times": {"this_property": ["HSE06 single point with band energies (13 atoms, 36 k-points, bands at 4 k-points): 22 s on 16 vCPUs (Intel Xeon).", "r²SCAN+SOC single point with band energies (13 atoms, 108 k-points, with a search for the band edges over many further k-points): 10 s on 16 vCPUs (AMD EPYC).", "Together these used 8.5 vCPU-minutes.", "Of these, the runs added for a study of the band edges with spin–orbit coupling (methods run: r²SCAN+SOC) used 2.7 vCPU-minutes.", "A calculation may also rest on runs that weren't added for it."]}}